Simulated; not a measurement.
{"formula": "BiCoPtO6", "space_group": "P-31c", "property": "relaxed structure and formation energy", "method": {"name": "r²SCAN+U (U = 2.3 eV on Co)", "program": "dft", "known_error": "On oxides and halides with a U in our tests, it missed measured formation enthalpies by 0.03 eV per atom and volumes by 1% on average. Its competing phases and elements may have used any of our builds. Put on one zero, their energies agreed within 0.13 meV per atom in nine of ten, but about one magnetic run in fifty ended in another state."}, "notes": ["A learned potential took the relaxation's first steps, and DFT finished it. No distortion of lower symmetry was looked for, except any that an order of spins or orbitals brings, so the crystal may be unstable against one.", "The values with spin–orbit coupling rest on a further run, with no atom moved. All the others leave it out. In our tests on four compounds of Pb, formation energies lay 0.12 eV per atom below measured enthalpies on average without the coupling, and 0.03 below with it.", "The hull is built from a list of measured and predicted phases of these elements, in the same method. Most of those were relaxed by a learned potential and then loosely by DFT, which in a few left the potential's cell as it was.", "The energies of the metals with a U, and of O₂, F₂ and Cl₂, each have a shift that is fitted to measured formation enthalpies.", "The states at the Fermi level are averaged over about 0.1 eV.", "The formation energy is relative to rhombohedral Bi, Co's fitted energy, fcc Pt and O₂'s fitted energy.", "Our list of phases has no other structure of this formula, so none was compared."], "caution": "Some of these results are doubtful; see the notes after them.", "structure": {"cell": {"a": 5.059, "c": 9.163}, "sites": [["Bi", "2b", 0, 0, 0], ["Co", "2c", "1/3", "2/3", 0.25], ["Pt", "2d", "2/3", "1/3", 0.25], ["O", "12i", 0.0124, 0.3697, 0.1344]], "relaxed_in": "r²SCAN+U (U = 2.3 eV on Co)", "before_relaxation": {"source": "a calculated one from the Alexandria database", "space_group": "P-31c", "cell": {"a": 5.131, "c": 9.524}, "sites": [["Bi", "2b", 0, 0, 0], ["Co", "2c", "1/3", "2/3", 0.25], ["Pt", "2d", "2/3", "1/3", 0.25], ["O", "12i", 0.013, 0.3763, 0.1376]]}}, "values": {"formation_energy_eV_per_atom": -0.954, "energy_above_hull_meV_per_atom": 70, "band_gap_eV": 0.0, "states_at_fermi_level_per_eV_per_atom": 0.31, "unenhanced_sommerfeld_coefficient_mJ_per_K2_per_mol_of_atoms": 0.74, "density_g_per_cm3": 9.14, "volume_Å3_per_atom": 11.28, "magnetic_order": "none", "list_of_orders": [{"order": "no moments", "energy_meV_per_magnetic_atom": 0}, {"order": "spins opposed in none of the Co–Co pairs at 5.06 Å and all at 5.43 Å (1.4 μB on Co)", "energy_meV_per_magnetic_atom": 314}, {"order": "spins opposed in 2/3 of the Co–Co pairs at 5.06 Å and 2/3 at 5.43 Å (1.4 μB on Co)", "energy_meV_per_magnetic_atom": 331}, {"order": "spins opposed in none of the Co–Co pairs at 5.06 Å and half at 5.43 Å (1.4 μB on Co)", "energy_meV_per_magnetic_atom": 334}], "formation_energy_with_spin_orbit_eV_per_atom": -0.915, "band_gap_with_spin_orbit_eV": 0.0, "states_at_fermi_level_with_spin_orbit_per_eV_per_atom": 0.22, "dimensions_of_bonding": 3, "is_polar": false, "nearest_neighbours_Å": {"Co–O": 1.89, "Pt–O": 1.97, "Bi–O": 2.21}, "neighbours": {"Bi": "6 O at 2.21 Å [BiO₆ octahedron]", "Co": "6 O at 1.89 Å [CoO₆ octahedron, angles 84 to 93°]", "Pt": "6 O at 1.97 Å [PtO₆ octahedron, angles 80 to 94°]", "O": "1 Co at 1.89 Å, 1 Pt at 1.97 Å (Co–O–Pt 98°) and 1 Bi at 2.21 Å"}, "shortest_distances_of_other_pairs_Å": {"Co–Pt": 2.92, "Bi–Co": 3.71, "Bi–Pt": 3.71}, "lowest_mixture_of_other_formulas": [{"formula": "Bi3Pt3O11", "space_group": "Pn-3", "share_of_atoms": 0.63, "formation_energy_eV_per_atom": -1.087, "structure_is_from": "the Materials Project"}, {"formula": "Co3O4", "space_group": "Fd-3m", "share_of_atoms": 0.259, "formation_energy_eV_per_atom": -1.309, "structure_is_from": "the Materials Project"}, {"formula": "O2", "share_of_atoms": 0.111}], "energy_above_that_mixture_meV_per_atom": 70}, "notes_on_the_results": {"notes": ["Through its 6 O, Bi shares corners with 6 Co and 6 Pt. Through its 6 O, Co shares edges with 3 Pt, and corners with 6 Bi. Through its 6 O, Pt shares edges with 3 Co, and corners with 6 Bi.", "This is the lowest state found from 13 collinear starts. The list's distances and energies, per Co, are from rougher runs with fewer k-points, on the structure relaxed from parallel spins. With the two compared states relaxed and with the full k-points, this state lies 237 meV per Co below parallel spins. Of the final runs with clear moments, the lowest is antiferromagnetic, with moments of up to 1.3 μB, and lies 226 meV per Co above the ground state. The list leaves out further states, from +339 up.", "Occupations of the d shells' natural orbitals, out of 1 for each spin, with U = 2.3 eV on Co: Co, 0.99, 0.97 × 2, 0.34 × 2 in both spins.", "A run that starts from free atoms' orbitals, with high parallel spins, ends instead in another metallic state with moments of 1.2 μB. That lies 24 meV per atom above the lowest state that a search of the orbitals finds, with both on a starting guess that a learned potential had relaxed and DFT hadn't.", "The crystal comes out as a metal with its U, which suits insulators: a U favours moments, and an order of charges or orbitals that would open a gap can be missed."]}, "run_times": {"relaxation_and_ground_state": ["The learned potential PET-OMat, first guess at the structure, which DFT may not use (18 atoms): 11 s on 4 vCPUs (AMD EPYC).", "r²SCAN+U single point, 24 runs (18 atoms): from 15 s to 65 s (both of those: 48 k-points, spin-polarised) on 4 vCPUs (Intel Xeon), summing to 15 min.", "r²SCAN+U single point, 13 runs: from 12 s (18 atoms, 600 k-points) to 73 s (18 atoms, 600 k-points, spin-polarised) on 16 vCPUs, summing to 7.8 min.", "r²SCAN+U search for the lowest filling of the orbitals, 2 runs (18 atoms, spin-polarised, light settings): 2.5 min (18 k-points) and 9.3 min (12 k-points) on 4 vCPUs (Intel Xeon).", "r²SCAN+U relaxation, 6 runs (spin-polarised): from 21 s (18 atoms, 256 k-points, 8 steps) to 55 s (36 atoms, 90 k-points, 7 steps) on 16 vCPUs, summing to 3.8 min.", "r²SCAN+U single point with band energies (18 atoms, 600 k-points, bands at 144 k-points): 16 s on 16 vCPUs (AMD EPYC).", "r²SCAN+U single point with density of states (18 atoms, 144 k-points, 1,152-point k-mesh for the density of states): 11 s on 16 vCPUs (Intel Xeon).", "r²SCAN+U+SOC single point with density of states (18 atoms, 144 k-points, 1,152-point k-mesh for the density of states): 37 s on 16 vCPUs (AMD EPYC).", "Together these used 5.2 vCPU-hours."]}}